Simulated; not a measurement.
{"material": "P-6m2 WN(10-10) on P6/mmm LaGa₂(10-12)", "family": "joints between two conductors", "design": {"substrate": "LaGa2", "film": "WN", "fit": 1}, "method": "One abrupt interface between two stoichiometric slabs in vacuum, at 0 K, with the film strained to the substrate. Indices are on the axes of each space group's standard setting. Each crystal was relaxed beforehand in r²SCAN+rVV10 in VASP. The learned potential PET-MAD ranked its faces and endings, and with D3 chose the arrangement, and but for magnetic metals and some other magnets set the film's thinning and inner displacements and each slab's far face, which DFT holds as they are. r²SCAN+rVV10 in our DFT code (PAW, 480 eV, dipole correction) relaxed up to 6 Å on each side of the interface, and the same atoms of each slab alone, for up to three pairs of endings. The values are those of the pair with the highest work of separation less the cost of its two cuts, which is the potential's less what the bare slabs gain in DFT.", "check_against_measurements": {"summary": "The works were compared with published values for 30 pairs. The 6 pairs of solid elements, whose values rest on estimated surface energies, were 0.27 J/m² off (root mean square), but the 24 of a metal on a carbide, nitride or boride, mostly measured as liquid drops and then raised by 28% (the median by which the solid metals' calculated surface energies exceed their liquids' measured surface tensions), were 1.3 J/m² too high on average, and their differences hardly beat predicting none (1.15 against 1.26 J/m²). The work functions of 41 faces, nearly all of elements, were 0.31 eV off, and 0.11 eV too low on average. Works between other compounds, and the distance, are unchecked. About a fifth of the library was added after this comparison: most of its magnets, ordered alloys and semimetals, every crystal of over 24 atoms, and those with Pr, Nd or a noble gas.", "properties": {"work of separation": {"bar": "missed, with an error in a change of 1.18 J/m², against a bar of 0.45 and 1.44 for predicting no change", "least_change_taken_as_resolved": "1.45 J/m²"}, "contact potential": {"bar": "missed, with an error in a change of 0.41 eV, against a bar of 0.30 and 0.82 for predicting no change", "least_change_taken_as_resolved": "0.45 eV"}}}, "warnings": ["Nothing tests how far the two crystals would react in time, or whether this interface could be grown. Other faces, endings or oxygen contents can give very different values."], "caution": "Some of these results are doubtful; see the notes after them.", "substrate": {"formula": "LaGa2", "space_group": "P6/mmm", "lattice_lengths_A": [4.283, 4.283, 4.457], "face": "(10-12)", "cells_in_the_ending": 1, "outer_planes_before_relaxing": "La, Ga at 0.6 Å, Ga at 1.3 Å, La at 1.9 Å", "on_the_relaxed_bare_face": "each element's outermost atom lies at a depth of 0.0 Å for La and 0.6 Å for Ga", "bare_work_function_eV": 2.64}, "film": {"formula": "WN", "space_group": "P-6m2", "lattice_lengths_A": [2.845, 2.845, 2.888], "face": "(10-10)", "cells_in_the_ending": 1, "outer_planes_before_relaxing": "N, W at 0.8 Å, N at 2.5 Å", "on_the_relaxed_bare_face": "each element's outermost atom lies at a depth of 0.0 Å for N and 0.7 Å for W", "note": "The lattice lengths are the unstrained crystal's, and the bare levels the strained film's.", "bare_work_function_eV": 5.08}, "fit": "9 cells of WN(10-10) on 2 of LaGa₂(10-12), with [1-210] along [1-210], in 74.1 Å² and 132 atoms; the film is strained by +0.4% and −0.1% in the plane and +0.1% along its normal", "values": {"work_of_separation_J_per_m2": 2.07, "shortest_distance_across_A": 2.36, "contact_potential_eV": 2.44}, "standard_errors": {}, "definitions": {"work_of_separation_J_per_m2": "The energy to part the interface into two relaxed slabs, with the film still strained.", "shortest_distance_across_A": "The shortest distance between an atom of the substrate and one of the film.", "contact_potential_eV": "The film's work function less the substrate's, on the bare faces that join."}, "search": ["the learned potential PET-MAD, with D3's dispersion, relaxed 32 placings of 2 pairs of endings, and has a work of separation of 1.91 J/m² for this one", "LaGa₂ ends, before relaxing and in one cell of its face, in La, Ga at 0.6 Å, Ga at 1.3 Å, La at 1.9 Å", "WN ends, before relaxing and in one cell of its face, in N, W at 0.8 Å, N at 2.5 Å"], "other_endings": ["in the same DFT with LaGa₂ ending in Ga, Ga at 0.6 Å, La at 1.3 Å, Ga at 1.9 Å, which ranks 0.48 J/m² behind: contact potential +0.97 eV and work of separation 1.60 J/m², with a bare work function of 4.11 eV for LaGa₂ and N–Ga nearest across (its joined cell's furthest atom, of La, moved 0.63 Å)"], "bonding": "shortest distance across 2.36 Å (N–La, the film's atom first); contacts within 1.17 times their covalent radii and 0.7 Å of both atoms' shortest: N–La 12.1 per nm² at 2.36–3.09 Å, W–La 4.0 per nm² at 2.91–3.08 Å", "structure": {"cell_A": [[8.566, 0.0, 0.0], [0.0, 8.654, 0.0], [0.0, 0.0, 38.4]], "symbols": "Ga Ga La Ga Ga La Ga Ga La Ga Ga La Ga Ga La Ga Ga La Ga Ga La Ga Ga La Ga Ga La Ga Ga La Ga Ga La Ga Ga La Ga Ga La Ga Ga La W N W N W N W N W N W N W N W N W N W N W N W N W N W N W N W N W N W N W N W N W N W N W N W N W N W N W N W N W N W N W N W N W N W N W N W N W N W N W N W N W N W N W N W N W N", "substrate_atoms": 42, "positions_from_the_learned_potential_A": [[2.14, 8.52, 7.02], [8.56, 1.04, 7.57], [4.28, 6.6, 7.74], [4.28, 3.38, 8.57], [2.14, 4.51, 9.17], [2.14, 1.42, 9.77], [2.14, 6.85, 10.06], [8.56, 7.81, 10.92], [4.29, 4.63, 11.61], [4.28, 1.32, 12.19], [2.14, 2.38, 12.83], [2.14, 7.77, 13.47], [2.14, 4.48, 14.27], [8.57, 5.73, 14.7], [4.28, 2.27, 15.09], [4.26, 7.75, 16.31], [2.13, 0.43, 16.78], [2.13, 6.55, 18.71], [2.13, 3.62, 16.87], [8.55, 4.83, 17.33], [8.54, 1.79, 18.88], [6.42, 8.52, 7.02], [4.28, 1.04, 7.57], [8.56, 6.6, 7.74], [8.56, 3.38, 8.57], [6.42, 4.51, 9.17], [6.43, 1.42, 9.77], [6.42, 6.85, 10.06], [4.28, 7.81, 10.92], [0.0, 4.63, 11.61], [8.57, 1.32, 12.19], [6.42, 2.38, 12.83], [6.42, 7.77, 13.47], [6.43, 4.49, 14.22], [4.28, 5.75, 14.65], [0.0, 2.26, 15.15], [8.57, 7.74, 16.32], [6.41, 0.44, 16.69], [6.41, 6.6, 18.64], [6.42, 3.64, 16.81], [4.27, 4.86, 17.21], [4.28, 1.8, 18.74], [2.6, 1.64, 31.38], [4.02, 0.2, 30.67], [4.02, 1.64, 29.02], [5.45, 0.2, 28.17], [2.59, 1.64, 26.54], [4.02, 0.2, 25.72], [4.02, 1.65, 24.08], [5.45, 0.2, 23.3], [2.59, 1.64, 21.63], [4.03, 0.24, 20.85], [2.6, 7.41, 31.38], [4.02, 5.97, 30.67], [4.02, 7.41, 29.02], [5.45, 5.97, 28.17], [2.59, 7.41, 26.54], [4.02, 5.97, 25.72], [4.02, 7.42, 24.08], [5.44, 5.97, 23.27], [2.62, 7.42, 21.68], [4.01, 5.99, 20.83], [2.6, 4.53, 31.38], [4.02, 3.08, 30.67], [4.02, 4.53, 29.02], [5.45, 3.09, 28.17], [2.59, 4.53, 26.54], [4.02, 3.09, 25.72], [4.02, 4.53, 24.05], [5.45, 3.09, 23.29], [2.61, 4.53, 21.63], [4.04, 3.06, 20.88], [5.45, 1.64, 31.38], [6.88, 0.2, 30.67], [6.88, 1.64, 29.02], [8.31, 0.2, 28.17], [5.45, 1.64, 26.54], [6.88, 0.2, 25.72], [6.87, 1.64, 24.11], [8.3, 0.16, 23.32], [5.48, 1.63, 21.66], [6.9, 0.18, 20.84], [5.45, 7.41, 31.38], [6.88, 5.97, 30.67], [6.88, 7.41, 29.02], [8.31, 5.97, 28.17], [5.45, 7.41, 26.54], [6.88, 5.97, 25.72], [6.87, 7.4, 24.07], [8.31, 5.97, 23.27], [5.44, 7.42, 21.65], [6.87, 5.96, 20.91], [5.45, 4.53, 31.38], [6.88, 3.08, 30.67], [6.88, 4.53, 29.02], [8.31, 3.09, 28.17], [5.45, 4.53, 26.54], [6.88, 3.09, 25.72], [6.87, 4.53, 24.05], [8.3, 3.1, 23.32], [5.45, 4.52, 21.62], [6.92, 3.03, 20.87], [8.31, 1.64, 31.38], [1.17, 0.2, 30.67], [1.17, 1.64, 29.02], [2.59, 0.2, 28.17], [8.3, 1.64, 26.54], [1.17, 0.2, 25.72], [1.16, 1.64, 24.1], [2.59, 0.23, 23.3], [8.3, 1.62, 21.74], [1.16, 0.2, 20.86], [8.31, 7.41, 31.38], [1.17, 5.97, 30.67], [1.17, 7.41, 29.02], [2.59, 5.97, 28.17], [8.3, 7.41, 26.54], [1.17, 5.97, 25.72], [1.17, 7.41, 24.08], [2.6, 5.97, 23.29], [8.32, 7.41, 21.62], [1.2, 5.97, 20.91], [8.31, 4.53, 31.38], [1.17, 3.08, 30.67], [1.17, 4.53, 29.02], [2.59, 3.09, 28.17], [8.3, 4.53, 26.54], [1.17, 3.09, 25.72], [1.17, 4.53, 24.05], [2.59, 3.08, 23.28], [8.31, 4.5, 21.62], [1.14, 3.04, 20.89]], "relaxed_positions_A": [[2.14, 8.52, 7.02], [8.56, 1.04, 7.57], [4.28, 6.6, 7.74], [4.28, 3.38, 8.57], [2.14, 4.51, 9.17], [2.14, 1.42, 9.77], [2.14, 6.85, 10.06], [8.56, 7.81, 10.92], [4.29, 4.63, 11.61], [4.28, 1.32, 12.19], [2.14, 2.38, 12.83], [2.14, 7.77, 13.47], [2.14, 4.46, 14.2], [8.57, 5.69, 14.65], [4.3, 2.27, 15.18], [4.3, 7.73, 16.18], [2.18, 0.39, 16.77], [2.23, 6.63, 18.87], [2.18, 3.78, 16.87], [8.62, 5.0, 17.3], [8.6, 1.77, 18.93], [6.42, 8.52, 7.02], [4.28, 1.04, 7.57], [8.56, 6.6, 7.74], [8.56, 3.38, 8.57], [6.42, 4.51, 9.17], [6.43, 1.42, 9.77], [6.42, 6.85, 10.06], [4.28, 7.81, 10.92], [0.0, 4.63, 11.61], [8.57, 1.32, 12.19], [6.42, 2.38, 12.83], [6.42, 7.77, 13.47], [6.43, 4.47, 14.16], [4.29, 5.7, 14.58], [0.01, 2.28, 15.23], [8.62, 7.71, 16.26], [6.46, 0.34, 16.71], [6.44, 6.61, 18.74], [6.46, 3.85, 16.8], [4.3, 5.03, 17.17], [4.44, 1.9, 18.82], [2.54, 1.64, 31.47], [3.97, 0.2, 30.76], [3.97, 1.64, 29.1], [5.4, 0.2, 28.26], [2.54, 1.64, 26.63], [3.97, 0.2, 25.81], [3.99, 1.66, 24.19], [5.4, 0.19, 23.39], [2.53, 1.65, 21.68], [3.97, 0.27, 20.89], [2.54, 7.41, 31.47], [3.97, 5.97, 30.76], [3.97, 7.41, 29.1], [5.4, 5.97, 28.26], [2.54, 7.41, 26.63], [3.97, 5.97, 25.81], [3.94, 7.43, 24.14], [5.38, 6.0, 23.35], [2.54, 7.44, 21.79], [3.94, 6.0, 20.88], [2.54, 4.53, 31.47], [3.97, 3.08, 30.76], [3.97, 4.53, 29.1], [5.4, 3.09, 28.26], [2.54, 4.53, 26.63], [3.97, 3.09, 25.81], [3.98, 4.51, 24.1], [5.41, 3.07, 23.37], [2.55, 4.53, 21.68], [3.98, 3.05, 20.92], [5.4, 1.64, 31.47], [6.83, 0.2, 30.76], [6.82, 1.64, 29.1], [8.25, 0.2, 28.26], [5.4, 1.64, 26.63], [6.82, 0.2, 25.81], [6.84, 1.63, 24.16], [8.25, 0.11, 23.38], [5.41, 1.63, 21.74], [6.84, 0.16, 20.89], [5.4, 7.41, 31.47], [6.83, 5.97, 30.76], [6.82, 7.41, 29.1], [8.25, 5.97, 28.26], [5.4, 7.41, 26.63], [6.82, 5.97, 25.81], [6.8, 7.4, 24.17], [8.26, 5.97, 23.35], [5.38, 7.43, 21.71], [6.82, 5.98, 20.98], [5.4, 4.53, 31.47], [6.83, 3.08, 30.76], [6.82, 4.53, 29.1], [8.25, 3.09, 28.26], [5.4, 4.53, 26.63], [6.82, 3.09, 25.81], [6.79, 4.54, 24.11], [8.25, 3.16, 23.37], [5.39, 4.52, 21.67], [6.84, 3.05, 20.9], [8.25, 1.64, 31.47], [1.12, 0.2, 30.76], [1.11, 1.64, 29.1], [2.54, 0.2, 28.26], [8.25, 1.64, 26.63], [1.11, 0.2, 25.81], [1.07, 1.65, 24.18], [2.54, 0.31, 23.38], [8.25, 1.62, 21.81], [1.1, 0.21, 20.91], [8.25, 7.41, 31.47], [1.12, 5.97, 30.76], [1.11, 7.41, 29.1], [2.54, 5.97, 28.26], [8.25, 7.41, 26.63], [1.11, 5.97, 25.81], [1.17, 7.41, 24.15], [2.56, 5.93, 23.37], [8.26, 7.41, 21.69], [1.14, 5.98, 20.96], [8.25, 4.53, 31.47], [1.12, 3.08, 30.76], [1.11, 4.53, 29.1], [2.54, 3.09, 28.26], [8.25, 4.53, 26.63], [1.11, 3.09, 25.81], [1.14, 4.52, 24.13], [2.54, 3.05, 23.36], [8.25, 4.51, 21.66], [1.08, 3.05, 20.91]], "largest_force_eV_per_A": 0.064}, "notes_on_the_results": {"warnings": ["The joined cell has rearranged, moving an atom of Ga in LaGa₂ by 2.2 Å, and another search could end elsewhere."]}, "run_times": ["structure search with the learned potential PET-MAD and D3 (132 atoms): 646 s on 16 vCPUs (AMD EPYC).", "r²SCAN+rVV10 relaxation of a slab in our DFT code, 5 runs (42 to 132 atoms): 51 to 339 s each on 16 vCPUs (AMD EPYC).", "r²SCAN+rVV10 single point of a slab in our DFT code, 5 runs (42 to 132 atoms): 47 to 296 s each on 16 vCPUs (AMD EPYC, Intel Xeon)."]}